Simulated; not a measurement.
{"formula": "Ga2V3O8", "space_group": "C2/c", "property": "electric field gradients and quadrupole couplings", "method": {"name": "r²SCAN+U (U = 1 eV on V)", "program": "dft", "known_error": "In our tests on 74 crystals, none a known magnet or with a U, 83 quadrupole couplings lay typically 10% from the measured ones, but small ones can be far off, and in four salts with nearly degenerate d orbitals Fe's Mössbauer splittings were mostly 1.6 to 3 times too large."}, "notes": ["The gradients are for atoms at rest. Vzz is the tensor's principal value of largest size. A coupling is the size of eQVzz/h, for the isotope's tabulated quadrupole moment Q (Stone, IAEA, INDC(NDS)-0833, 2021). A site's number counts its element's sites in the structure's order.", "The gradients are those of the magnetic state, whose order, uneven filling of the orbitals or slight distortion can give a site a gradient or an asymmetry that the structure's symmetry forbids. Where it makes a site's atoms differ, the largest is given. An NQR line leaves out the hyperfine field of that order, which would split it.", "The remaining notes are on the crystal's structure and ground state.", "In our tests on oxides, the gap in r²SCAN with a U missed measured ones by 0.5 eV on average, and was about as often too wide as too narrow.", "r²SCAN+U can choose the wrong magnetic order, or give one to a crystal that really has none.", "With a U, an order of the d orbitals can distort a crystal far more than it really does."], "caution": "Some of these results are doubtful; see the notes after them.", "values": {"sites": {"Ga": {"Vzz_1e21_V_per_m2": -3.53, "asymmetry": 0.26, "Vzz_axis": "at 30° to its shortest bond (to O)", "isotope": "69Ga", "quadrupole_coupling_size_MHz": 14.6, "highest_NQR_line_MHz": 7.38}, "V1": {"Vzz_1e21_V_per_m2": 7.39, "asymmetry": 0.95, "isotope": "51V", "quadrupole_coupling_size_MHz": 9.29, "highest_NQR_line_MHz": 1.8}, "V2": {"Vzz_1e21_V_per_m2": 5.3, "asymmetry": 0.58, "isotope": "51V", "quadrupole_coupling_size_MHz": 6.66, "highest_NQR_line_MHz": 1.38}, "V3": {"Vzz_1e21_V_per_m2": -6.55, "asymmetry": 0.87, "isotope": "51V", "quadrupole_coupling_size_MHz": 8.23, "highest_NQR_line_MHz": 1.62}, "O1": {"Vzz_1e21_V_per_m2": 6.07, "asymmetry": 0.73, "isotope": "17O", "quadrupole_coupling_size_MHz": 3.76, "highest_NQR_line_MHz": 1.04}, "O2": {"Vzz_1e21_V_per_m2": 5.98, "asymmetry": 0.35, "isotope": "17O", "quadrupole_coupling_size_MHz": 3.7, "highest_NQR_line_MHz": 1.08}, "O3": {"Vzz_1e21_V_per_m2": 5.48, "asymmetry": 0.71, "isotope": "17O", "quadrupole_coupling_size_MHz": 3.39, "highest_NQR_line_MHz": 0.941}, "O4": {"Vzz_1e21_V_per_m2": 5.98, "asymmetry": 0.14, "isotope": "17O", "quadrupole_coupling_size_MHz": 3.7, "highest_NQR_line_MHz": 1.11}}}, "structure": {"cell": {"a": 5.902, "b": 11.497, "c": 8.255, "beta": 90.3}, "sites": [["Ga", "8f", 0.2472, 0.129, 0.3867], ["V", "4c", 0.25, 0.25, 0], ["V", "4e", 0, 0.3897, 0.25], ["V", "4e", 0, 0.8833, 0.25], ["O", "8f", 0.002, 0.3659, 0.4753], ["O", "8f", 0.0062, 0.1333, 0.9864], ["O", "8f", 0.24, 0.4974, 0.2397], ["O", "8f", 0.2488, 0.2582, 0.2464]], "relaxed_in": "r²SCAN+U (U = 1 eV on V)", "starting_structure": "a calculated one from the Alexandria database"}, "ground_state": {"method": "r²SCAN+U", "program": "dft", "energy_above_hull_meV_per_atom": 27, "magnetic_order": "ferrimagnetic", "kind_of_order_is_decided_in_this_method": false}, "notes_on_the_results": {"notes": ["By Löwdin's projections, Ga's p orbital along the axis of Vzz holds 0.44 electrons, and the two across it 0.42 each on average. These counts move charge from anions to cations, so they compare only between sites with like neighbours, and to about 0.03 electron. In our tests an imbalance of under 0.2 electron followed the gradient poorly.", "Where the asymmetry is near 1, Vzz's sign and axis say little.", "The remaining notes are on the crystal's structure and ground state.", "The crystal's relaxation began in space group Cmce with 26 atoms in the primitive cell, and didn't keep that symmetry.", "The magnetic order is undecided, since the lowest states are too close to rank with confidence.", "The gap depends on the order: in r²SCAN+U and on the same k-points, another state, with opposed spins and no net moment, has a gap that is 0.11 eV wider.", "Against the structure on which the magnetic orders were first compared, the lowest one's relaxation shifts atoms by up to 0.07 Å.", "The electrons with a U may settle in several states, and this is the lowest that a search found in this cell."]}, "run_times": {"this_property": ["r²SCAN+U single point with electric field gradients (26 atoms, 160 k-points, spin-polarised): 52 s on 16 vCPUs (AMD EPYC).", "r²SCAN+U single point (26 atoms, 160 k-points, spin-polarised): 86 s on 16 vCPUs (AMD EPYC).", "Together these used 37 vCPU-minutes."]}}